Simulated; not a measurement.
{"material": "amorphous SiO₂/largely crystalline HfO₂ with an oxide layer of P, at 3.6×10¹⁴ cations/cm²", "family": "thinner and thicker dipole layers between amorphous silica and largely crystalline hafnia", "design": {"dopant": "P", "codopant": null, "share": 50, "cations": 4}, "added_cations_1e14_per_cm2": {"P": 3.63}, "method": "Learned potentials made this structure. NEP89 quenched the two films, and PET-MAD relaxed them, and then, with every mass set to 25 u, melted the middle of the stack at 5000 K, held it at 3200 K for 4.5 ps, cooled it to 1400 K in 9 ps and then to 100 K, and relaxed it. r²SCAN at 500 eV (PAW, Γ point, dipole correction) then relaxed it for up to 12 steps, towards 0.12 eV/Å. Atoms tagged 0 stayed where the potentials put them, and those tagged 2 moved as one body. The undoped stacks' and crystalline oxides' values were calculated beforehand in the DFT code, with the same PAW files. A threshold shift is the vacuum step of a blank, which is the same stack with a layer of HfO₂, less this stack's. In trials with P alone, at eight cations a cell, no chain of bonds joined the silica to the hafnia in 3 of 16 cells. The shift of such a cell is that of two separate faces with the oxide between them, and not of a bonded gate stack. The blank's layer has as many cations as this one. What HSE06 adds to the blank is taken from a blank with eight. No cell was tested for whether bonds still join the silica to the hafnia.", "check_against_measurements": "At this dose the method failed its check. With La, Al and Y, mean shifts from the blank were 0.165 V off, where predicting no shift gives 0.166, though the three came out in the measured order. From the stack with no layer, which wasn't the check's zero, they were 0.05 V off. The measured values were interpolated or scaled from other doses, and the other elements and quantities are unchecked at this one. No measured shift was compared for P.", "limits": "There is no silicon channel, gate metal or fixed charge, and the layer was put at the interface by hand. The potentials have no explicit long-range electrostatics. PET-MAD's energies favour large dipoles more than r²SCAN's do, so it probably exaggerates differences between layers. The slab's free faces can set its gap. The melt's height is fixed by an assumed volume for each oxide, which the added thickness mostly repeats.", "note": "This is one small glass. Its step scatters from glass to glass by 0.6 to 1.2 V, depending on the layer, so only the mean of many is a prediction. A state's shares are as the DFT code divides it among the atoms, and another division would give other shares.", "zero_of_the_shifts": "The blank only adds HfO₂ to HfO₂, which should shift nothing, yet its vacuum step lies 0.21 ± 0.05 V from that of the stack with no layer, for an unknown cause. So the zero of these shifts is unsure by about that much, and those from the blank were mostly more negative than the measured ones.", "threshold_shift_of_all_cells_V": {"mean": -0.43, "standard_error": 0.091, "cells": 123, "mean_from_the_stack_with_no_layer": -0.207}, "r2SCAN": {"vacuum_step_hafnia_less_silica_eV": -1.569, "slab_gap_eV": 4.423, "highest_filled_state_shares": {"O": 0.95, "Si": 0.0, "Hf": 0.05, "P": 0.0}, "lowest_empty_state_shares": {"O": 0.4, "Si": 0.0, "Hf": 0.59, "P": 0.0}, "threshold_shift_V": -0.325, "largest_force_left_eV_per_angstrom": 0.763, "dopants": {"P": {"effective_coordination_number": 3.92, "oxygen_bond_angstrom": 1.537, "share_of_its_oxygens_on_Si": 0.13, "share_of_its_oxygens_on_Hf": 0.73}}, "Si_O_Si_bridges": 46, "oxygens_on_one_Si": 4, "O_O_bonds": 0}, "structure_from_the_learned_potentials": {"cell_angstrom": [10.5, 10.5, 28.0], "elements": "O O O Si O Si O Si O O O Si Si O Si O Si O O Si O O O Si Si O O O Si Si O Si O Si O Si O Si O Si O O Si O Si O O O O Si O O O O O O O O O O Si O Si O Si O O O O O Si O O O O O Hf O Hf Hf Hf Hf O O O O Hf O O Hf O O Hf O O Hf O O Hf O O O Hf O O O O Hf O Hf Hf O O O Hf O Hf O Hf O Hf O O Hf O O O O O O O O O O Hf Hf O Hf O Hf O O Hf O O O O O O O P O O P P O P O", "tags": "00010110010111000001011011011100011010101001101101001010110000110101000111112111221121212222221222112111212122122211121211122221211211212212211211111111111111", "positions_angstrom": [[5.747, 2.725, 7.402], [1.735, 3.892, 5.434], [0.318, 4.396, 7.58], [6.293, 3.026, 8.914], [6.294, 5.914, 7.262], [4.662, 4.064, 11.423], [1.081, 3.848, 9.93], [0.259, 4.372, 5.953], [9.318, 0.576, 5.172], [8.355, 5.989, 12.003], [5.131, 6.697, 5.167], [0.801, 8.991, 11.644], [0.574, 5.101, 9.028], [0.876, 2.467, 12.223], [8.843, 1.992, 5.832], [10.344, 5.91, 5.55], [7.461, 5.685, 8.364], [9.013, 8.357, 5.812], [1.593, 8.544, 7.536], [6.11, 9.251, 11.133], [6.5, 4.325, 5.212], [5.695, 9.064, 9.57], [3.414, 0.907, 13.24], [5.953, 2.95, 5.813], [1.756, 7.949, 9.026], [6.531, 7.858, 11.813], [3.918, 0.04, 8.399], [9.924, 5.829, 9.966], [9.935, 6.153, 11.587], [4.326, 8.974, 8.731], [9.634, 3.344, 5.342], [9.035, 6.769, 6.014], [1.346, 0.962, 8.204], [1.408, 3.87, 11.531], [4.988, 3.09, 12.624], [6.416, 5.857, 5.633], [0.78, 8.746, 10.034], [2.049, 9.017, 6.054], [6.994, 1.747, 9.596], [10.226, 0.905, 8.235], [7.117, 6.461, 9.718], [4.352, 7.884, 7.505], [3.193, 3.701, 6.162], [1.627, 6.339, 8.887], [6.898, 6.361, 11.323], [0.735, 9.336, 5.196], [3.2, 8.304, 9.673], [5.614, 5.406, 11.622], [9.304, 1.963, 7.401], [8.134, 1.048, 10.496], [8.743, 6.346, 7.587], [9.842, 10.011, 7.508], [0.484, 5.056, 12.206], [4.4, 3.028, 5.249], [0.096, 10.388, 11.975], [3.531, 5.275, 6.643], [5.096, 3.536, 9.907], [3.008, 4.25, 11.561], [7.236, 1.981, 5.497], [2.794, 10.474, 6.161], [9.833, 9.723, 5.908], [7.792, 6.409, 5.059], [10.148, 1.383, 12.455], [8.802, 1.926, 11.682], [3.943, 6.858, 6.269], [9.496, 0.761, 9.653], [7.516, 4.09, 8.682], [0.015, 7.62, 12.11], [2.828, 7.73, 5.456], [3.059, 2.506, 7.284], [2.815, 0.906, 7.514], [7.379, 10.256, 11.152], [3.858, 8.463, 17.089], [4.321, 1.067, 16.082], [5.35, 3.807, 15.574], [4.778, 9.766, 11.959], [0.472, 5.561, 22.511], [7.781, 5.15, 17.737], [8.122, 1.271, 15.213], [0.638, 0.666, 18.985], [2.223, 8.226, 21.406], [7.47, 5.562, 22.511], [2.571, 5.787, 18.45], [0.495, 7.199, 16.84], [7.472, 6.814, 20.927], [8.948, 2.875, 19.3], [9.221, 8.225, 21.409], [5.75, 0.317, 18.698], [7.469, 4.09, 21.123], [5.718, 2.974, 21.413], [0.47, 9.341, 21.123], [9.219, 4.414, 22.938], [7.472, 0.31, 22.517], [7.469, 1.564, 20.935], [8.2, 0.009, 16.99], [0.471, 0.309, 22.517], [5.725, 9.663, 22.938], [2.221, 4.412, 22.941], [4.155, 1.459, 18.733], [0.331, 9.549, 17.638], [7.474, 9.343, 21.12], [5.766, 8.066, 19.34], [5.856, 4.018, 17.44], [6.616, 1.68, 14.186], [5.716, 1.606, 22.89], [9.259, 0.293, 19.297], [2.219, 6.854, 22.879], [9.166, 3.751, 17.622], [5.721, 6.857, 22.881], [3.97, 5.562, 22.509], [4.811, 2.267, 14.419], [3.967, 4.089, 21.121], [9.219, 9.661, 22.941], [9.222, 1.604, 22.89], [2.105, 3.965, 17.962], [9.21, 7.535, 19.176], [7.298, 6.929, 18.708], [2.218, 1.602, 22.892], [0.619, 6.817, 18.827], [5.718, 4.416, 22.935], [3.127, 9.994, 16.124], [7.529, 2.491, 17.039], [2.136, 8.091, 19.336], [2.219, 2.972, 21.416], [0.47, 6.814, 20.926], [3.971, 6.814, 20.926], [2.223, 9.66, 22.936], [0.194, 4.88, 18.281], [9.223, 6.855, 22.883], [9.578, 1.111, 13.935], [5.41, 5.865, 18.132], [0.47, 1.562, 20.934], [2.602, 0.295, 18.142], [2.147, 2.575, 19.387], [9.219, 2.974, 21.415], [3.982, 7.31, 18.641], [3.968, 1.563, 20.934], [5.724, 8.226, 21.407], [3.957, 3.262, 17.732], [3.973, 0.309, 22.516], [3.975, 9.342, 21.123], [5.93, 2.828, 19.215], [7.517, 1.211, 18.837], [0.471, 4.089, 21.124], [7.344, 8.082, 16.988], [1.373, 9.043, 15.399], [7.364, 9.719, 14.925], [2.344, 9.211, 12.267], [1.64, 3.623, 15.982], [9.422, 8.704, 15.713], [7.981, 9.189, 16.191], [3.849, 9.221, 14.286], [1.371, 1.158, 15.431], [0.744, 2.37, 15.987], [0.342, 8.653, 16.411], [9.778, 2.861, 15.675], [3.577, 9.926, 12.965], [0.453, 2.177, 17.569]]}, "structure_after_r2SCAN": {"cell_angstrom": [10.5, 10.5, 28.0], "elements": "O O O Si O Si O Si O O O Si Si O Si O Si O O Si O O O Si Si O O O Si Si O Si O Si O Si O Si O Si O O Si O Si O O O O Si O O O O O O O O O O Si O Si O Si O O O O O Si O O O O O Hf O Hf Hf Hf Hf O O O O Hf O O Hf O O Hf O O Hf O O Hf O O O Hf O O O O Hf O Hf Hf O O O Hf O Hf O Hf O Hf O O Hf O O O O O O O O O O Hf Hf O Hf O Hf O O Hf O O O O O O O P O O P P O P O", "tags": "00010110010111000001011011011100011010101001101101001010110000110101000111112111221121212222221222112111212122122211121211122221211211212212211211111111111111", "positions_angstrom": [[5.747, 2.725, 7.402], [1.735, 3.892, 5.434], [0.318, 4.396, 7.58], [6.315, 3.01, 8.91], [6.294, 5.914, 7.262], [4.765, 3.954, 11.486], [1.224, 3.846, 9.918], [0.259, 4.372, 5.953], [9.318, 0.576, 5.172], [8.418, 5.961, 12.006], [5.131, 6.697, 5.167], [0.863, 8.928, 11.624], [0.641, 5.076, 9.025], [0.921, 2.392, 12.176], [8.843, 1.992, 5.832], [10.344, 5.91, 5.55], [7.461, 5.685, 8.364], [9.013, 8.357, 5.812], [1.593, 8.544, 7.536], [6.19, 9.18, 10.976], [6.5, 4.325, 5.212], [5.805, 9.005, 9.408], [3.556, 0.77, 13.078], [5.953, 2.95, 5.813], [1.801, 7.933, 9.011], [6.521, 7.811, 11.751], [3.918, 0.04, 8.399], [9.98, 5.768, 9.967], [10.001, 6.096, 11.582], [4.357, 8.979, 8.704], [9.634, 3.344, 5.342], [9.035, 6.769, 6.014], [1.346, 0.962, 8.204], [1.492, 3.807, 11.53], [5.212, 2.901, 12.602], [6.416, 5.857, 5.633], [0.812, 8.71, 10.018], [2.049, 9.017, 6.054], [7.035, 1.737, 9.593], [10.226, 0.905, 8.235], [7.124, 6.411, 9.739], [4.352, 7.884, 7.505], [3.193, 3.701, 6.162], [1.681, 6.322, 8.872], [6.944, 6.3, 11.345], [0.735, 9.336, 5.196], [3.246, 8.294, 9.656], [5.715, 5.295, 11.717], [9.304, 1.963, 7.401], [8.17, 1.015, 10.476], [8.743, 6.346, 7.587], [9.842, 10.011, 7.508], [0.553, 4.99, 12.185], [4.4, 3.028, 5.249], [0.133, 10.314, 11.973], [3.531, 5.275, 6.643], [5.138, 3.505, 9.93], [3.112, 4.09, 11.675], [7.236, 1.981, 5.497], [2.794, 10.474, 6.161], [9.833, 9.723, 5.908], [7.792, 6.409, 5.059], [10.197, 1.322, 12.418], [8.806, 1.85, 11.716], [3.943, 6.858, 6.269], [9.556, 0.783, 9.67], [7.516, 4.09, 8.682], [0.095, 7.553, 12.096], [2.828, 7.73, 5.456], [3.059, 2.506, 7.284], [2.815, 0.906, 7.514], [7.477, 10.153, 11.041], [4.692, 7.724, 16.709], [4.857, 0.405, 16.07], [6.182, 3.064, 15.368], [4.785, 9.735, 11.61], [1.365, 4.697, 22.151], [8.686, 4.346, 17.49], [8.12, 0.503, 14.955], [1.447, -0.026, 18.602], [3.116, 7.362, 21.047], [8.364, 4.698, 22.151], [3.446, 5.048, 17.875], [0.988, 6.428, 16.508], [8.366, 5.95, 20.568], [9.938, 1.97, 18.889], [10.114, 7.361, 21.05], [6.624, -0.475, 18.336], [8.363, 3.226, 20.764], [6.612, 2.11, 21.053], [1.364, 8.476, 20.764], [10.113, 3.55, 22.579], [8.366, -0.555, 22.157], [8.362, 0.699, 20.576], [8.845, -0.764, 16.629], [1.365, -0.556, 22.158], [6.619, 8.798, 22.579], [3.115, 3.548, 22.581], [5.01, 0.644, 18.291], [1.253, 8.841, 17.142], [8.367, 8.479, 20.76], [6.661, 7.282, 18.98], [6.768, 3.274, 17.198], [6.612, 0.781, 13.848], [6.61, 0.742, 22.53], [10.12, -0.646, 18.92], [3.113, 5.99, 22.519], [10.075, 2.971, 17.22], [6.614, 5.993, 22.521], [4.863, 4.698, 22.149], [5.069, 1.84, 14.264], [4.861, 3.224, 20.761], [10.112, 8.796, 22.582], [10.116, 0.74, 22.53], [2.992, 3.162, 17.601], [10.105, 6.768, 18.892], [8.209, 6.154, 18.365], [3.112, 0.738, 22.532], [1.491, 6.018, 18.451], [6.612, 3.552, 22.575], [3.725, 9.216, 15.946], [8.369, 1.734, 16.646], [3.017, 7.245, 18.972], [3.112, 2.107, 21.056], [1.364, 5.949, 20.566], [4.865, 5.95, 20.566], [3.117, 8.796, 22.577], [1.086, 4.084, 17.965], [10.117, 5.991, 22.523], [9.659, 1.048, 13.926], [6.32, 5.121, 17.813], [1.364, 0.698, 20.574], [3.38, -0.564, 17.994], [2.977, 1.771, 19.014], [10.112, 2.11, 21.055], [4.872, 6.534, 18.251], [4.862, 0.699, 20.574], [6.617, 7.362, 21.047], [4.876, 2.61, 17.588], [4.867, -0.555, 22.157], [4.869, 8.478, 20.763], [6.862, 1.994, 18.879], [8.411, 0.373, 18.501], [1.364, 3.224, 20.764], [8.306, 7.23, 16.601], [2.176, 8.05, 15.007], [7.949, 8.898, 14.617], [2.417, 9.134, 12.201], [2.961, 2.52, 15.563], [10.207, 8.144, 15.222], [8.757, 8.429, 15.809], [4.253, 9.026, 13.944], [1.85, 0.287, 15.013], [1.638, 1.643, 15.561], [1.068, 7.856, 15.986], [10.994, 2.654, 15.306], [3.729, 9.808, 12.754], [1.351, 1.463, 17.136]]}, "run_times": ["melt and quench of 2 cells with the learned potential PET-MAD, 64 runs (158 atoms): 2,179 to 6,415 s each on 4 vCPUs (AMD EPYC, Intel Xeon).", "r²SCAN relaxation, 128 runs (158 atoms): 103 to 735 s each on 16 vCPUs (AMD EPYC, Intel Xeon).", "HSE06 single point, 4 runs (158 atoms): 361 to 470 s each on 16 vCPUs (AMD EPYC)."]}